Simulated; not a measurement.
{"formula": "PdSnS", "space_group": "P2_13", "property": "band gap under pressure", "method": {"name": "r²SCAN, from cells of slightly less and more volume with the shape and atoms relaxed, at 0 K", "program": "dft", "known_error": "In our tests of r²SCAN on nine mostly stiff crystals without moments, the gap's dE/d ln V was on average 1.0 eV from the measured one and its dE/dP 7 meV per GPa, though a soft crystal's error per GPa can be many times that."}, "notes": ["The slopes leave out spin–orbit coupling, which can change them."], "caution": "Some of these results are doubtful; see the notes after them.", "values": {"gap_slope_with_pressure_meV_per_GPa": 5.3, "gap_slope_with_log_volume_eV": -0.55, "least_direct_gap_slope_with_log_volume_eV": -0.71, "hydrostatic_bulk_modulus_GPa": 103}, "structure": {"cell": {"a": 6.172}, "sites": [["Pd", "4a", 0.0109, 0.0109, 0.0109], ["Sn", "4a", 0.3845, 0.3845, 0.3845], ["S", "4a", 0.6215, 0.6215, 0.6215]], "relaxed_in": "r²SCAN", "starting_structure": "a calculated one, made by putting other elements into a structure from the Materials Project or the Crystallography Open Database and relaxing it with the learned potential PET-OMat"}, "ground_state": {"method": "r²SCAN", "program": "dft", "energy_above_hull_meV_per_atom": 0, "band_gap_eV": 0.21, "band_gap_with_spin_orbit_eV": 0.18, "magnetic_order": "none"}, "notes_on_the_results": {"notes": ["With 1% less and more volume (steps of 0.01 in ln V), and the shape and atoms relaxed, the pressure changes by +1.06 and −1.01 GPa, which is a bulk modulus of 103 GPa.", "The r²SCAN gap changes by +5 meV when squeezed and by −6 meV when stretched, so dE/d ln V is −0.55 eV and dE/dP is 5.3 meV per GPa.", "The least direct gap changes by +7 meV when squeezed and by −8 meV when stretched, so its dE/d ln V is −0.71 eV and its dE/dP is 6.9 meV per GPa.", "A slope of under 1 eV in the volume is within the method's error, so even its sign is unsure.", "The remaining notes are on the crystal's structure and ground state.", "Learned potentials relaxed some other structures of this formula and put them higher, and DFT didn't calculate them, so one may still be lower.", "In r²SCAN, a gap as narrow as this crystal's is often half the real one, or less."]}, "run_times": {"this_property": ["r²SCAN relaxation in a fixed cell, 3 runs (12 atoms, 250 k-points): from 8 s (1 step) to 12 s (3 steps) on 16 vCPUs (AMD EPYC), summing to 31 s.", "r²SCAN single point with band energies, 3 runs (12 atoms, 5×5×5 k-mesh, bands at 39 k-points): 14 to 21 s each on 4 vCPUs (AMD EPYC), summing to 56 s.", "Together these used 12 vCPU-minutes."]}}